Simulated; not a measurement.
{"formula": "C8H8CuN6O4", "space_group": "P2_1/c", "property": "core-level shift in X-ray photoemission", "of": {"line": "N 1s", "reference": "TiN, in space group 225"}, "method": {"name": "r²SCAN without spin–orbit coupling, with a core electron taken out of one atom in a supercell of 108 atoms, and the valence electrons relaxed (ΔSCF). Our own script subtracts the reference crystal's result", "program": "VASP 6.6.1, with our DFT code and pydefect 0.10.1 for a charged supercell's images", "known_error": "Our only tests on magnets were ten lines of Fe, Co, Ni, NiO, Co₃Sn₂S₂, CuBi₂O₄ and VN (to which r²SCAN gives moments), of which divalent Cu's lay 1.5 eV below the measured one, and the others from 0.7 below to 0.4 above, while in ionic oxides without moments most lines were about 1 eV too high."}, "notes": ["The spins were started in the crystal's ferromagnetic order. The reference, TiN, is calculated with no moments allowed, so any shift includes what the moments themselves do.", "The hole leaves the supercell charged. The screening part includes a correction of +0.58 eV for its periodic images, with the electrons' permittivity of 2.7 to 4.6 that our DFT code gives in PBEsol+U.", "Where N is bonded to oxygen or fluorine, as here, its line is less sure than usual. In our tests on oxides, a second code's shifts differed from VASP's by 0.3 to 0.5 eV.", "Counted from the valence band's top, as the known error's measurements of such crystals are too, a shift tells as much of that top as of the atom's charge. Counted from the Fermi level, as most spectra are, the line would lie higher by up to that top's real distance from the conduction band. The top is r²SCAN's, whose error differs between kinds of state, so a small shift between two crystals with unlike tops may be the functional's.", "The sites of N are numbered as the structure lists them, and a value without a site is the mean over its atoms.", "A positive shift is a higher binding energy than the reference's. The initial-state part is from the level's depth in the ground state, and the screening part is positive where the hole is screened less well than in the reference. Satellites, vibrations and surfaces are left out.", "The level's depth is from the crystal's own cell, and the screening part from two runs of the supercell with the same settings, with the hole and without. There the hole's atom is a species of its own, and the others may have softer PAW files.", "The reference was calculated at its measured structure.", "The remaining notes are on the crystal's structure and ground state.", "Without a U, the gap in r²SCAN+rVV10 of a compound with moments on an open d shell can be several times too narrow.", "r²SCAN+rVV10 can choose the wrong magnetic order, or give one to a crystal that really has none."], "caution": "The crystal's structure or ground state is in some doubt; see the notes after the results.", "structure": {"cell": {"a": 11.605, "b": 6.434, "c": 7.395, "beta": 106.19}, "sites": [["Cu", "2a", 0, 0, 0], ["C", "4e", 0.17, 0.0381, 0.8003], ["C", "4e", 0.2283, 0.0453, 0.6579], ["C", "4e", 0.2332, 0.5144, 0.494], ["C", "4e", 0.4211, 0.5672, 0.7159], ["O", "4e", 0.0116, 0.6507, 0.8774], ["O", "4e", 0.351, 0.5345, 0.5242], ["N", "4e", 0.054, 0.0836, 0.7744], ["N", "4e", 0.1725, 0.5289, 0.6145], ["N", "4e", 0.2784, 0.0432, 0.5423], ["H", "4e", 0.2164, 0.5488, 0.7531], ["H", "4e", 0.3945, 0.7116, 0.7703], ["H", "4e", 0.4088, 0.0628, 0.3033], ["H", "4e", 0.4865, 0.0759, 0.7891]], "relaxed_in": "r²SCAN+rVV10", "starting_structure": "a measured one from the Crystallography Open Database"}, "values": {"binding_energy_from_the_valence_band_top_eV": 398.95, "binding_energy_shift_eV": 1.78, "initial_state_part_eV": 0.18, "screening_part_eV": 1.61, "binding_energy_from_the_valence_band_top_by_site_eV": {"N1": 400.39, "N2": 398.29, "N3": 398.18}, "binding_energy_shift_by_site_eV": {"N1": 3.22, "N2": 1.12, "N3": 1.01}, "initial_state_part_by_site_eV": {"N1": 2.12, "N2": -0.77, "N3": -0.81}, "screening_part_by_site_eV": {"N1": 1.11, "N2": 1.9, "N3": 1.82}, "counted_from": "the valence band's top", "reference_counted_from": "the Fermi level"}, "ground_state": {"method": "r²SCAN+rVV10", "program": "our DFT code", "energy_above_hull_meV_per_atom": 421, "magnetic_order": "ferromagnetic", "kind_of_order_is_decided_in_this_method": false}, "notes_on_the_results": {"notes": ["In r²SCAN, whose gaps are usually too narrow, the hole at N1 pulls an empty level down to the valence band, and 0.1 electrons fall into it. That makes the energy less sure than usual. If a real hole does so too, its line has satellites, and this is the energy of its best screened part.", "The remaining notes are on the crystal's structure and ground state.", "Its volume ends 6% smaller than in the measured structure from which it began. The calculation leaves out thermal and zero-point expansion.", "The magnetic order is undecided, since the lowest states are too close to rank with confidence.", "The gap depends on the order: in r²SCAN+rVV10 and on the same k-points, another state, with opposed spins and no net moment, has a gap that is 0.10 eV wider."]}, "run_times": {"this_property": ["Our DFT code, PBEsol+U DFPT permittivity and Born charges with their ground state (54 atoms, 72 k-points, further k-points of its own for the field's response, spin-polarised): 3.9 min on 16 vCPUs (AMD EPYC).", "pydefect, image-charge correction: 2 s on 4 vCPUs (AMD EPYC).", "Its runs, timed or not, include those on its reference."]}}